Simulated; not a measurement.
{"formula": "Y2Co15Cu2", "space_group": "R-3m", "property": "electric field gradients and quadrupole couplings", "method": {"name": "r²SCAN", "program": "dft", "known_error": "In our tests on 74 crystals, none a known magnet or with a U, 83 quadrupole couplings lay typically 10% from the measured ones, but small ones can be far off, and in four salts with nearly degenerate d orbitals Fe's Mössbauer splittings were mostly 1.6 to 3 times too large."}, "notes": ["The gradients are for atoms at rest. Vzz is the tensor's principal value of largest size. A coupling is the size of eQVzz/h, for the isotope's tabulated quadrupole moment Q (Stone, IAEA, INDC(NDS)-0833, 2021). A site's number counts its element's sites in the structure's order.", "The gradients are those of the magnetic state, whose order, uneven filling of the orbitals or slight distortion can give a site a gradient or an asymmetry that the structure's symmetry forbids. Where it makes a site's atoms differ, the largest is given. An NQR line leaves out the hyperfine field of that order, which would split it.", "The remaining notes are on the crystal's structure and ground state.", "r²SCAN puts the magnetic metals Cr, Fe and Co too low in energy beside many of their compounds, so one that has been made can seem unstable, most of all where that element is among its competing phases.", "r²SCAN can give a metal moments that are too large, or that the real one lacks, and can choose the wrong order."], "caution": "Some of these results are doubtful; see the notes after them.", "values": {"sites": {"Y": {"Vzz_1e21_V_per_m2": 4.34, "asymmetry": 0.0}, "Co1": {"Vzz_1e21_V_per_m2": 4.86, "asymmetry": 0.49, "isotope": "59Co", "quadrupole_coupling_size_MHz": 49.4, "highest_NQR_line_MHz": 10.3}, "Co2": {"Vzz_1e21_V_per_m2": -2.91, "asymmetry": 0.6, "isotope": "59Co", "quadrupole_coupling_size_MHz": 29.6, "highest_NQR_line_MHz": 6.1}, "Co3": {"Vzz_1e21_V_per_m2": -5.93, "asymmetry": 0.69, "isotope": "59Co", "quadrupole_coupling_size_MHz": 60.2, "highest_NQR_line_MHz": 12.3}, "Cu": {"Vzz_1e21_V_per_m2": 1.62, "asymmetry": 0.0, "Vzz_axis": "along c (towards a neighbouring Cu)", "isotope": "63Cu", "quadrupole_coupling_size_MHz": 8.59, "highest_NQR_line_MHz": 4.3}}}, "structure": {"cell": {"a": 8.349, "c": 12.054}, "sites": [["Y", "6c", 0, 0, 0.3387], ["Co", "9d", 0.5, 0, 0.5], ["Co", "18f", 0.2882, 0, 0], ["Co", "18h", 0.1669, 0.8331, 0.4907], ["Cu", "6c", 0, 0, 0.0983]], "relaxed_in": "r²SCAN", "starting_structure": "a calculated one from the Alexandria database"}, "ground_state": {"method": "r²SCAN", "program": "dft", "energy_above_hull_meV_per_atom": 29, "magnetic_order": "ferromagnetic"}, "notes_on_the_results": {"notes": ["By Löwdin's projections, Cu's d orbitals hold 9.73 electrons, and dxy + dx²−y² − (dxz + dyz)/2 − dz² is −0.04, with z along the axis of Vzz. These counts move charge from anions to cations, so they compare only between sites with like neighbours, and to about 0.03 electron. A positive imbalance makes Vzz more positive, but uneven p orbitals, which aren't counted, often outweigh it.", "At Y, Co1, Co2 and Co3, a coarser mesh of k-points may change the gradient by up to a quarter, or by 0.04 × 10²¹ V/m² where it is small."]}, "run_times": {"this_property": ["r²SCAN single point with electric field gradients, 2 runs (19 atoms, spin-polarised): 68 s (864 k-points) and 1.7 min (400 k-points) on 16 vCPUs.", "r²SCAN single point (19 atoms, 400 k-points, spin-polarised): 69 s on 16 vCPUs (AMD EPYC).", "Together these used 63 vCPU-minutes."]}}